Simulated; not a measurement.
{"formula": "CoNiPt2", "space_group": "Cmmm", "property": "electric field gradients and quadrupole couplings", "method": {"name": "r²SCAN", "program": "our DFT code", "known_error": "These runs use our DFT code's usual PAW data, as the ground state did."}, "notes": ["The gradients are for atoms at rest. Vzz is the tensor's principal value of largest size. A coupling is the size of eQVzz/h, for the isotope's tabulated quadrupole moment Q (Stone, IAEA, INDC(NDS)-0833, 2021).", "Spin–orbit coupling is left out, which can move the gradients at and beside Pt. In our tests it moved some heavy elements' by next to nothing, and Bi's in Bi₂Se₃ by over half.", "We haven't compared a gradient at Pt with measurement, so the known error doesn't cover it.", "The gradients are those of the magnetic state, whose order, uneven filling of the orbitals or slight distortion can give a site a gradient or an asymmetry that the structure's symmetry forbids. Where it makes a site's atoms differ, the largest is given. An NQR line leaves out the hyperfine field of that order, which would split it.", "The remaining notes are on the crystal's structure and ground state.", "r²SCAN puts the magnetic metals Cr, Fe and Co too low in energy beside many of their compounds, so one that has been made can seem unstable, most of all where that element is among its competing phases.", "r²SCAN can give a metal moments that are too large, or that the real one lacks, and can choose the wrong order."], "caution": "Some of these results are doubtful; see the notes after them.", "structure": {"cell": {"a": 5.422, "b": 7.242, "c": 2.709}, "sites": [["Co", "2a", 0, 0, 0], ["Ni", "2b", 0.5, 0, 0], ["Pt", "4f", 0.25, 0.25, 0.5]], "relaxed_in": "r²SCAN", "starting_structure": "a calculated one from the Alexandria database"}, "values": {"sites": {"Co": {"Vzz_1e21_V_per_m2": 6.18, "asymmetry": 0.27, "isotope": "59Co", "quadrupole_coupling_size_MHz": 62.8, "highest_NQR_line_MHz": 13.4}, "Ni": {"Vzz_1e21_V_per_m2": -1.7, "asymmetry": 0.65, "isotope": "61Ni", "quadrupole_coupling_size_MHz": 6.65, "highest_NQR_line_MHz": 3.55}, "Pt": {"Vzz_1e21_V_per_m2": 8.59, "asymmetry": 0.02, "Vzz_axis": "at 43° to its shortest bond (to Ni)"}}}, "ground_state": {"method": "r²SCAN", "program": "our DFT code", "energy_above_hull_meV_per_atom": 3, "magnetic_order": "ferromagnetic"}, "repeats": [{"of": "a calculation of field gradients", "report": ["Electric field gradients at Pt, by VASP in r²SCAN, for the crystal at rest. Vzz is the tensor's principal value of largest size, in 10²¹ V/m², and η its asymmetry. Every atom is held where it was in our DFT code's calculation of the field gradients.", "Pt: Vzz = +12.6 at 44° to its shortest bond (to Ni) and η = 0.03.", "Among this site's atoms, Vzz lies along 2 different directions.", "Vzz at other sites: Co +5.71, Ni −1.44.", "Spin–orbit coupling is left out, which can move the gradients at and beside Pt.", "The number of sites follows from the structure, which the repeat holds, so it isn't checked.", "In our repeats of about 150 crystals, VASP's gradients of over 10²¹ V/m² at Os to Hg differed in size from those of our DFT code by a median 19%, and were the larger four times in five."]}], "notes_on_the_results": {"notes": ["Among the atoms of Pt, Vzz lies along 2 different directions.", "By Löwdin's projections in our DFT code, Pt's d orbitals hold 9.03 electrons, and dxy + dx²−y² − (dxz + dyz)/2 − dz² is −0.09, with z along the axis of Vzz. These counts move charge from anions to cations, so they compare only between sites with like neighbours, and to about 0.03 electron. A positive imbalance makes Vzz more positive, but uneven p orbitals, which aren't counted, often outweigh it.", "The gradient at Pt is what is left of large parts that cancel.", "The gradient at Ni is less sure than the known error says. In our repeats of gradients over 0.3 × 10²¹ V/m² that passed our other checks, our DFT code's and VASP's sizes differed by over a quarter at 17 of 48 sites of Ni, against 4% of the sites of most other elements.", "At Co and Ni, a coarser mesh of k-points may change the gradient by up to a quarter, or by 0.04 × 10²¹ V/m² where it is small."]}, "run_times": {"this_property": ["Our DFT code, r²SCAN single point with electric field gradients (4 atoms, 18,522 k-points, spin-polarised): 2.3 min on 16 vCPUs (Intel Xeon).", "Our DFT code, r²SCAN single point with electric field gradients on a coarser k-mesh as a check (4 atoms, 7,200 k-points, spin-polarised): 1.7 min on 16 vCPUs (Intel Xeon).", "Our DFT code, r²SCAN single point (4 atoms, 4,000 k-points, spin-polarised): 4.0 min on 16 vCPUs (Intel Xeon).", "Together these used 2.1 vCPU-hours."]}}